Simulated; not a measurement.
{"formula": "Bi2Ti4O11", "space_group": "C2/c", "property": "Seebeck coefficient against doping and temperature", "of": {"carriers": "holes"}, "method": {"name": "Boltzmann equation at a constant relaxation time, on HSE06's bands with spin–orbit coupling, as our own script fitted them to its levels and r²SCAN's", "program": "The DFT code and BoltzTraP2 26.3.1", "known_error": "In our only tests with gaps over 1 eV in r²SCAN, on three oxides and TiCoSb, whose gaps reach 2.2 eV, it fell short of all 14 measured coefficients, typically by a third."}, "notes": ["BoltzTraP2 interpolated the bands from 192 k-points that symmetry leaves distinct, and misses further points near the edges by about 2 meV.", "Each mass is that of one parabolic band with as many holes and the same conductivity or Seebeck coefficient.", "While one sign of carrier conducts, the coefficient depends on how the relaxation time changes with energy, and not on its length. The second set of values has scattering in proportion to the density of states, which in doped crystals missed measurements by more, nearly always falling short, and sometimes had the wrong sign.", "The highest power factor is sought among the dopings of 10¹⁷ to 10²¹ per cm³ that give the coefficient the carriers' own sign, and leave the Fermi level within 0.5 eV of the gap.", "Doping only moves the Fermi level in the static crystal's bands, which is crude at 10²¹ per cm³. Phonon drag and polarons are left out, and whether the crystal can be so doped or so heated isn't calculated."], "caution": "Some of these results are doubtful; see the notes after them.", "values": {"net_doping_per_cm3": [1e+18, 1e+19, 1e+20, 1e+21], "seebeck_coefficient_microvolt_per_K": {"300 K": [644, 446, 248, 71], "600 K": [707, 508, 310, 118], "900 K": [747, 548, 350, 158]}, "seebeck_coefficient_with_scattering_by_density_of_states_microvolt_per_K": {"300 K": [631, 433, 236, 74], "600 K": [699, 500, 303, 112], "900 K": [728, 530, 332, 131]}, "seebeck_coefficient_by_axis_microvolt_per_K": {"best conducting": {"300 K": [652, 453, 256, 81], "600 K": [716, 517, 319, 125], "900 K": [750, 551, 353, 156]}, "second": {"300 K": [624, 426, 226, 27], "600 K": [670, 471, 272, 74], "900 K": [719, 521, 323, 145]}, "third": {"300 K": [646, 447, 250, 70], "600 K": [731, 533, 337, 170], "900 K": [823, 625, 429, 252]}}, "conductivity_over_relaxation_time_1e18_per_ohm_m_s": {"300 K": [0.014, 0.14, 1.3, 11], "600 K": [0.012, 0.12, 1.1, 10], "900 K": [0.01, 0.1, 0.99, 8.9]}, "conductivity_over_relaxation_time_by_axis_1e18_per_ohm_m_s": {"best conducting": {"300 K": [0.03, 0.29, 2.9, 26], "600 K": [0.027, 0.27, 2.6, 25], "900 K": [0.024, 0.24, 2.4, 22]}, "second": {"300 K": [0.011, 0.11, 1.0, 6.1], "600 K": [0.0071, 0.07, 0.68, 4.5], "900 K": [0.0052, 0.052, 0.51, 3.9]}, "third": {"300 K": [0.00096, 0.0096, 0.094, 0.77], "600 K": [0.00085, 0.0085, 0.084, 0.8], "900 K": [0.00094, 0.0094, 0.094, 1.0]}}, "fermi_level_below_the_valence_band_top_eV": {"300 K": [-0.14, -0.08, -0.02, 0.09], "600 K": [-0.33, -0.21, -0.09, 0.07], "900 K": [-0.53, -0.35, -0.17, 0.04]}, "conductivity_mass_in_electron_masses": {"300 K": [2.1, 2.1, 2.1, 2.6], "600 K": [2.4, 2.4, 2.5, 2.8], "900 K": [2.8, 2.8, 2.8, 3.2]}, "seebeck_mass_in_electron_masses": {"300 K": [3.2, 3.2, 3.1, 2.4], "600 K": [2.6, 2.6, 2.6, 2.2], "900 K": [2.4, 2.4, 2.4, 2.2]}, "highest_power_factor_over_relaxation_time_1e10_W_per_m_K2_s": {"300 K": 9.5, "600 K": 16, "900 K": 22}, "doping_at_that_power_factor_per_cm3": {"300 K": 2e+20, "600 K": 5e+20, "900 K": 8e+20}, "seebeck_coefficient_at_that_power_factor_microvolt_per_K": {"300 K": 174, "600 K": 177, "900 K": 176}, "gap_of_these_bands_eV": 3.59}, "structure": {"cell": {"a": 14.673, "b": 3.805, "c": 15, "beta": 93.01}, "sites": [["Bi", "8f", 0.1788, 0.1717, 0.3197], ["Ti", "8f", 0.0522, 0.2508, 0.6403], ["Ti", "8f", 0.1464, 0.26, 0.0171], ["O", "4e", 0, 0.7718, 0.25], ["O", "8f", 0.054, 0.2496, 0.9254], ["O", "8f", 0.0786, 0.2519, 0.1285], ["O", "8f", 0.1376, 0.2469, 0.5345], ["O", "8f", 0.1839, 0.259, 0.7228], ["O", "8f", 0.2308, 0.2335, 0.9171]], "relaxed_in": "r²SCAN", "starting_structure": "a measured one from the Crystallography Open Database"}, "ground_state": {"method": "r²SCAN", "program": "dft", "energy_above_hull_meV_per_atom": 0, "magnetic_order": "none"}, "notes_on_the_results": {"notes": ["The bands are r²SCAN's, corrected by a fit to HSE06's own levels at 48 k-points. Near the edges the fit misses a point that is left out of it by about 18 meV, on average.", "The bands have a gap of 3.59 eV, against a gap of 2.55 eV in r²SCAN with spin–orbit coupling.", "Within 0.3 eV of their top, the valence bands have maxima at the zone-boundary point k = (0.5, 0.5, −0.5) (one valley) and at the zone-boundary point k = (0.5, 0.5, −0.5) (one valley, 0.23 eV lower). Here k is in the reciprocal axes of the conventional cell. Near the conduction band's bottom the fit misses one of HSE06's own levels by 57 meV. Valleys with a barrier of under 15 meV between them count as one.", "The values without an axis are for grains of all orientations side by side. In so low a symmetry the axes are the conductivity's principal ones, which are found anew at each doping and temperature. It can conduct under 5% as well along the third as it does at best, so the coefficient there is of little use.", "The remaining notes are on the crystal's structure and ground state.", "Without spin–orbit coupling, a wide gap in r²SCAN of an oxide of Bi is typically within about 10% of the measured edge of absorption."]}, "run_times": {"this_property": ["r²SCAN+SOC single point with band energies, 8 runs (34 atoms, 24 k-points): from 25 s (bands at 6 k-points) to 74 s (bands at 48 k-points) on 16 vCPUs (AMD EPYC), summing to 7.6 min.", "Gaussian-process model of a hybrid's correction to the bands, 4 runs: 2 to 3 s each on 4 vCPUs (AMD EPYC), summing to 11 s.", "HSE06+SOC single point with band energies, 7 runs (34 atoms, 15 k-points, bands at 6 k-points, light settings): 1.9 to 2.5 min each on 32 vCPUs (AMD EPYC), summing to 15 min.", "BoltzTraP2, band interpolation and Boltzmann transport (34 atoms, 28 bands, 192 irreducible k-points): 8 s on 4 vCPUs (AMD EPYC).", "BoltzTraP2, band interpolation and search for valleys (34 atoms, 28 bands, 192 irreducible k-points): 3 s on 4 vCPUs (AMD EPYC).", "Together these used 10 vCPU-hours."]}}